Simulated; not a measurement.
{"formula": "Ho3TaO7", "space_group": "C222_1", "property": "relaxed structure and formation energy", "method": {"name": "r²SCAN", "program": "our DFT code", "known_error": "On compounds of trivalent lanthanides with 4f in the core in our tests, it missed measured volumes by 1.5% and five formation enthalpies by 0.1 eV per atom on average. Its competing phases and elements may have used one too. Put on one zero, their energies agreed within 0.13 meV per atom in nine of ten, but about one magnetic run in fifty ended in another state."}, "notes": ["A learned potential took the relaxation's first steps, and DFT finished it. No distortion of lower symmetry was looked for, except any that an order of spins or orbitals brings, so the crystal may be unstable against one.", "The values with spin–orbit coupling rest on a further run, with no atom moved. All the others leave it out. In our tests on six compounds, our DFT code and VASP differed by 0.01 eV per atom on average in the coupling's effect on the formation energy.", "The hull is built from a list of measured and predicted phases of these elements, in the same method. Most of those were relaxed by a learned potential and then loosely by DFT, which in a few left the potential's cell as it was.", "A label such as Ho1 counts that element's sites, in the structure's order.", "The formation energy is relative to hcp Ho (taken without spin, though weak 5d moments would lower that metal by about 20 meV per atom in r²SCAN with 4f frozen), bcc Ta and O₂ molecules.", "Ho is calculated as trivalent, with its 4f electrons held in the core, so their moment and levels are left out. Its PAW file is pslibrary's, regenerated with an added f projector that was set by agreement with VASP.", "Holding 4f in the core leaves false steps in formation energy from one lanthanide to the next. In our tests against measurement, and relative to La₂O₃, the sesquioxides in plain r²SCAN are bound too weakly by 0.4 eV for each Pr, 0.25 for Nd and 0.1 for Sm, and too strongly by up to 0.1 for Tb to Er and 0.2 for Tm. Gd's and Lu's, with 4f in the valence, are 0.15 and 0.2 too weak on that scale. The steps are smaller in alloys. The energy above the hull mostly cancels these steps. A frozen 4f shell overstates the lanthanides' contraction. In our r²SCAN tests against measured cells, insulators' volumes were typically 2% too large with Pr or Nd and 1 to 2% too small with Dy to Tm, against 0.5% too large with Y, La or Lu.", "The gap in r²SCAN is usually too narrow, but the 4f levels that are left out, above all Pr's and Tb's, can really lie inside a wide gap, and make the real one narrower still.", "Its values with spin–orbit coupling are our DFT code's without it, plus the changes that VASP finds in r²SCAN, since our DFT code can't add it with our PAW files that hold 4f electrons in the core."], "caution": "Some of these results are doubtful; see the notes after them.", "structure": {"cell": {"a": 7.48, "b": 10.425, "c": 7.38}, "sites": [["Ho", "4a", 0.0354, 0, 0], ["Ho", "8c", 0.2322, 0.2679, 0.759], ["Ta", "4a", 0.5019, 0, 0], ["O", "4b", 0, 0.1292, 0.25], ["O", "4b", 0, 0.5699, 0.25], ["O", "4b", 0, 0.8607, 0.25], ["O", "8c", 0.1797, 0.371, 0.0448], ["O", "8c", 0.2063, 0.377, 0.4757]], "relaxed_in": "r²SCAN", "before_relaxation": {"source": "a calculated one from the Materials Project", "space_group": "C222_1", "cell": {"a": 7.485, "b": 10.434, "c": 7.383}, "sites": [["Ho", "4a", 0.0351, 0, 0], ["Ho", "8c", 0.2325, 0.2673, 0.7595], ["Ta", "4a", 0.5015, 0, 0], ["O", "4b", 0, 0.1291, 0.25], ["O", "4b", 0, 0.5703, 0.25], ["O", "4b", 0, 0.8604, 0.25], ["O", "8c", 0.1795, 0.3711, 0.0461], ["O", "8c", 0.2067, 0.377, 0.4757]]}}, "values": {"formation_energy_eV_per_atom": -3.759, "energy_above_hull_meV_per_atom": 0, "band_gap_eV": 4.02, "gap_is_direct": false, "least_direct_gap_eV": 4.25, "density_g_per_cm3": 9.09, "volume_Å3_per_atom": 13.08, "magnetic_order_without_4f_moments": "none", "formation_energy_with_spin_orbit_eV_per_atom": -3.743, "band_gap_with_spin_orbit_eV": 3.93, "least_direct_gap_with_spin_orbit_eV": 4.15, "dimensions_of_bonding": 3, "is_polar": false, "nearest_neighbours_Å": {"Ta–O": 1.92, "Ho–O": 2.19}, "neighbours": {"Ho1": "8 O (6 at 2.30 to 2.36 and 2 at 3.00 Å) [distorted HoO₈ cube]", "Ho2": "7 O at 2.19 to 2.42 Å", "Ta": "6 O (2 at 1.92, 2 at 1.98 and 2 at 2.03 Å) [TaO₆ octahedron, angles 79 to 98°]", "O1 and O3": "4 Ho at 2.19 to 2.36 Å", "O2": "2 Ta at 1.98 Å (137° apart) and 2 Ho at 2.42 Å", "O4": "1 Ta at 1.92 Å and 3 Ho (1 at 2.24, 1 at 2.40 and 1 at 3.00 Å)", "O5": "1 Ta at 2.03 Å and 3 Ho (1 at 2.25, 1 at 2.33 and 1 at 2.39 Å)"}, "shortest_distances_of_other_pairs_Å": {"Ho–Ta": 3.46, "Ho–Ho": 3.48, "Ta–Ta": 3.69}, "lowest_mixture_of_other_formulas": [{"formula": "HoTaO4", "space_group": "P2/c", "share_of_atoms": 0.545, "formation_energy_eV_per_atom": -3.593, "structure_is_from": "the Materials Project"}, {"formula": "Ho2O3", "space_group": "Ia-3", "share_of_atoms": 0.455, "formation_energy_eV_per_atom": -3.946, "structure_is_from": "the Materials Project"}], "energy_above_that_mixture_meV_per_atom": -6}, "notes_on_the_results": {"notes": ["Through its 8 O, Ho1 shares edges with 10 Ho and 2 Ta. Through its 7 O, Ho2 shares edges with 7 Ho and 2 Ta, and corners with 1 Ho and 2 Ta. Through its 6 O, Ta shares edges with 6 Ho, and corners with 4 Ho and 2 Ta (Ta–O–Ta 137°).", "Another structure of this formula, one built by analogy with a form of Er₃TaO₇, in space group P-1, lies 3 meV per atom below the crystal, which counts as a tie, and has nearly the same volume.", "The relaxed crystal is itself among the listed phases, one from the Materials Project, and the Materials Project or the COD lists a sample in its space group.", "No moments survive from a start with parallel spins.", "The band gap is indirect, from the zone-boundary point k = (0, 1, 0) to Γ. The least direct gap lies at the zone-boundary point k = (0, 1, 0). Here k is in the reciprocal axes of the conventional cell.", "In VASP's r²SCAN, the gap with spin–orbit coupling is 3.93 eV, against 4.02 eV without it."]}, "run_times": {"relaxation_and_ground_state": ["The learned potential PET-OMat, first guess at the structure, which DFT may not use (22 atoms): 9 s on 4 vCPUs (AMD EPYC).", "Our DFT code, r²SCAN single point, 2 runs (22 atoms): 41 s (36 k-points, spin-polarised) and 44 s (128 k-points) on 4 vCPUs (AMD EPYC).", "Our DFT code, r²SCAN relaxation (22 atoms, 36 k-points, 6 steps): 11 s on 16 vCPUs (AMD EPYC).", "Our DFT code, r²SCAN single point with band energies (22 atoms, 36 k-points, bands at 53 k-points): 17 s on 16 vCPUs (AMD EPYC).", "Our DFT code, r²SCAN single point with band energies (22 atoms, 36 k-points, bands at 8 k-points): 30 s on 4 vCPUs (AMD EPYC)."]}}